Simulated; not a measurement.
{"formula": "BaBeF4", "space_group": "Pnma", "property": "Seebeck coefficient against doping and temperature", "of": {"carriers": "electrons"}, "method": {"name": "Boltzmann equation at a constant relaxation time, on HSE06's bands with spin–orbit coupling, as our own script fitted them to its levels and r²SCAN's", "program": "The DFT code and BoltzTraP2 26.3.1", "known_error": "In our only tests with gaps over 1 eV in r²SCAN, on three oxides and TiCoSb, whose gaps reach 2.2 eV, it fell short of all 14 measured coefficients, typically by a third. Our checks add no k-points between the lines that a note describes, so a value can occasionally be off by several times what they show, above all where many bands cross near an edge, as in a supercell."}, "notes": ["Each mass is that of one parabolic band with as many electrons and the same conductivity or Seebeck coefficient.", "The values without an axis are for grains of all orientations side by side.", "While one sign of carrier conducts, the coefficient depends on how the relaxation time changes with energy, and not on its length. The second set of values has scattering in proportion to the density of states, which in doped crystals missed measurements by more, nearly always falling short, and sometimes had the wrong sign.", "The highest power factor is sought among the dopings of 10¹⁷ to 10²¹ per cm³ that give the coefficient the carriers' own sign, and leave the Fermi level within 0.5 eV of the gap.", "Doping only moves the Fermi level in the static crystal's bands, which is crude at 10²¹ per cm³. Phonon drag and polarons are left out, and whether the crystal can be so doped or so heated isn't calculated.", "The remaining notes are on the crystal's structure and ground state.", "The gap of a halide in r²SCAN is typically 25 to 35% too narrow, by our tests."], "caution": "Some of these results are doubtful; see the notes after them.", "values": {"net_doping_per_cm3": [1e+18, 1e+19, 1e+20, 1e+21], "seebeck_coefficient_microvolt_per_K": {"300 K": [-410, -219, -72, null], "600 K": [-501, -305, -129, null], "900 K": [-554, -357, -172, null]}, "seebeck_coefficient_with_scattering_by_density_of_states_microvolt_per_K": {"300 K": [-364, -176, -47, null], "600 K": [-452, -258, -91, null], "900 K": [-503, -307, -126, null]}, "seebeck_coefficient_by_axis_microvolt_per_K": {"a": {"300 K": [-409, -218, -72, null], "600 K": [-500, -304, -128, null], "900 K": [-552, -355, -170, null]}, "b": {"300 K": [-411, -220, -73, null], "600 K": [-503, -307, -132, null], "900 K": [-558, -361, -177, null]}, "c": {"300 K": [-409, -218, -71, null], "600 K": [-499, -304, -127, null], "900 K": [-551, -354, -167, null]}}, "conductivity_over_relaxation_time_1e18_per_ohm_m_s": {"300 K": [0.053, 0.53, 5.1, null], "600 K": [0.051, 0.51, 5.0, null], "900 K": [0.05, 0.49, 4.8, null]}, "conductivity_over_relaxation_time_by_axis_1e18_per_ohm_m_s": {"a": {"300 K": [0.05, 0.49, 4.7, null], "600 K": [0.048, 0.48, 4.6, null], "900 K": [0.046, 0.46, 4.4, null]}, "b": {"300 K": [0.061, 0.61, 5.9, null], "600 K": [0.06, 0.6, 5.8, null], "900 K": [0.059, 0.58, 5.7, null]}, "c": {"300 K": [0.048, 0.48, 4.6, null], "600 K": [0.046, 0.46, 4.4, null], "900 K": [0.044, 0.44, 4.2, null]}}, "fermi_level_above_the_conduction_band_bottom_eV": {"300 K": [-0.06, 0.01, 0.14, null], "600 K": [-0.17, -0.05, 0.13, null], "900 K": [-0.31, -0.12, 0.1, null]}, "conductivity_mass_in_electron_masses": {"300 K": [0.53, 0.53, 0.56, null], "600 K": [0.55, 0.55, 0.57, null], "900 K": [0.57, 0.57, 0.59, null]}, "seebeck_mass_in_electron_masses": {"300 K": [0.52, 0.52, 0.53, null], "600 K": [0.53, 0.53, 0.53, null], "900 K": [0.53, 0.53, 0.54, null]}, "highest_power_factor_over_relaxation_time_1e10_W_per_m_K2_s": {"300 K": 3.0, "600 K": 8.3, "900 K": 14}, "doping_at_that_power_factor_per_cm3": {"300 K": 4e+19, "600 K": 9e+19, "900 K": 2e+20}, "seebeck_coefficient_at_that_power_factor_microvolt_per_K": {"300 K": -128, "600 K": -137, "900 K": -142}, "gap_of_these_bands_eV": 10.05}, "structure": {"cell": {"a": 8.874, "b": 5.261, "c": 7.042}, "sites": [["Ba", "4c", 0.1874, 0.25, 0.1544], ["Be", "4c", 0.0539, 0.25, 0.6937], ["F", "4c", 0.1738, 0.25, 0.5361], ["F", "4c", 0.389, 0.25, 0.8715], ["F", "8d", 0.08, 0.0121, 0.8211]], "relaxed_in": "r²SCAN", "starting_structure": "a measured one from the Crystallography Open Database"}, "ground_state": {"method": "r²SCAN", "program": "dft", "energy_above_hull_meV_per_atom": 0, "magnetic_order": "none"}, "notes_on_the_results": {"notes": ["The bands are r²SCAN's, corrected by a fit to HSE06's own levels at 38 k-points. Near the edges the fit misses a point that is left out of it by about 1 meV, on average.", "The bands have a gap of 10.05 eV, against a gap of 8.70 eV in r²SCAN with spin–orbit coupling.", "Within 0.3 eV of their bottom, the conduction bands have minima at Γ (one valley).", "The sums count the calculated bands' states within 1.2 eV of the band edges, with BoltzTraP2's limit on the Fermi function's argument (fd._FD_XMAX) set to 60. For the second set, our script finds the mean squared velocity at each energy in bins of 0.005 meV, on up to eight randomly shifted k-meshes.", "BoltzTraP2 interpolated the bands from 253 k-points that symmetry leaves distinct, and misses further points near the edges by about 1 meV. The crystal's lattice planes lie up to 8.9 Å apart, so each k-point near a band edge was put on a line of 12 across the zone, at right angles to those planes. As a check, the sums were repeated with lines of half as many, and with a Fourier series that is smoother from one line to the next, each time with other random shifts. That changes the given tables of Seebeck coefficients and conductivities by 4% or less, with a coefficient's size taken as at least 86 μV/K and at most 500.", "A null Seebeck coefficient at one doping is where the Fermi level would lie over 0.5 eV beyond the gap, which wasn't calculated."]}, "run_times": {"this_property": ["r²SCAN+SOC single point with band energies, 4 runs (24 atoms, 36 k-points): from 16 s (bands at 8 k-points) to 49 s (bands at 61 k-points) on 16 vCPUs (AMD EPYC), summing to 2.0 min.", "Gaussian-process model of a hybrid's correction to the bands, 3 runs: 1 s each on 4 vCPUs, summing to 3 s.", "HSE06+SOC single point with band energies, 3 runs (24 atoms, 18 k-points, light settings): from 69 s (bands at 9 k-points) to 92 s (bands at 12 k-points) on 32 vCPUs (AMD EPYC), summing to 4.0 min.", "r²SCAN+SOC single point with band energies, 2 runs (24 atoms, 36 k-points): 3.8 min (bands at 88 k-points) and 4.5 min (bands at 87 k-points) on 16 vCPUs (Intel Xeon).", "BoltzTraP2, band interpolation and Boltzmann transport, 3 runs (24 atoms, 32 bands): from 44 s (180 irreducible k-points) to 48 s (253 irreducible k-points) on 4 vCPUs (AMD EPYC), summing to 2.3 min.", "BoltzTraP2, band interpolation and search for valleys (24 atoms, 32 bands, 84 irreducible k-points): 3 s on 4 vCPUs (AMD EPYC).", "Together these used 5.0 vCPU-hours."]}}